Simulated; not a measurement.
{"material": "amorphous SiO₂/largely crystalline HfO₂ with an oxide layer of 75% Ba and 25% Yb", "family": "dipole layers between amorphous silica and largely crystalline hafnia", "design": {"dopant": "Yb", "codopant": "Ba", "share": 75}, "added_cations_1e14_per_cm2": {"Ba": 5.44, "Yb": 1.81}, "method": "Learned potentials made this structure. NEP89 quenched the two films, and PET-MAD relaxed them, and then, with every mass set to 25 u, melted the middle of the stack at 5000 K, held it at 3200 K for 4.5 ps, cooled it to 1400 K in 9 ps and then to 100 K, and relaxed it. r²SCAN in VASP at 420 eV (PAW, Γ point, dipole correction) then relaxed it for up to 12 steps, towards 0.12 eV/Å. Atoms tagged 0 stayed where the potentials put them, and those tagged 2 moved as one body. A threshold shift is the vacuum step of a blank, which is the same stack with a layer of HfO₂, less this stack's. The learned potential is poor for open 4f shells, so it melted Lu in place of Yb, and only the DFT relaxation tells the two apart. There Yb is trivalent, with its 4f electrons held in the core, so their levels are left out of the gap. Our DFT code has no PAW file of Eu, Gd or Yb with 4f in the core, so VASP calculated these cells. The undoped ones are our DFT code's.", "check_against_measurements": "This method missed its check: for six elements, differences between mean shifts were 0.32 V off, where 0.25 was allowed and predicting no change gives 0.44. That supports a large change's direction, and not its size. The other quantities are unchecked. No measured shift was compared for Ba. No measured shift was compared for Yb.", "limits": "There is no silicon channel, gate metal or fixed charge, and the layer was put at the interface by hand. The potentials have no explicit long-range electrostatics. PET-MAD's energies favour large dipoles more than r²SCAN's do, so it probably exaggerates differences between layers. The slab's free faces can set its gap. The melt's height is fixed by an assumed volume for each oxide, which the added thickness mostly repeats.", "note": "This is one small glass. Its step scatters from glass to glass by 0.6 to 1.2 V, depending on the layer, so only the mean of many is a prediction. A state's shares are of its weight inside VASP's PAW spheres, and another division would give other shares.", "zero_of_the_shifts": "The blank only adds HfO₂ to HfO₂, which should shift nothing, yet its vacuum step lies 0.26 ± 0.05 V from that of the stack with no layer, for an unknown cause. So the zero of these shifts is unsure by about that much, and those from the blank were mostly more negative than the measured ones.", "threshold_shift_of_all_cells_V": {"mean": -1.179, "standard_error": 0.086, "cells": 127, "mean_from_the_stack_with_no_layer": -0.911}, "r2SCAN": {"vacuum_step_hafnia_less_silica_eV": -0.77, "slab_gap_eV": 3.935, "highest_filled_state_shares": {"O": 0.95, "Si": 0.0, "Hf": 0.02, "Yb": 0.02, "Ba": 0.01}, "lowest_empty_state_shares": {"O": 0.14, "Si": 0.0, "Hf": 0.86, "Yb": 0.0, "Ba": 0.0}, "threshold_shift_V": -1.06, "largest_force_left_eV_per_angstrom": 0.104, "dopants": {"Ba": {"effective_coordination_number": 5.88, "oxygen_bond_angstrom": 2.714, "share_of_its_oxygens_on_Si": 0.75, "share_of_its_oxygens_on_Hf": 0.32}, "Yb": {"effective_coordination_number": 6.02, "oxygen_bond_angstrom": 2.217, "share_of_its_oxygens_on_Si": 0.23, "share_of_its_oxygens_on_Hf": 0.69}}, "Si_O_Si_bridges": 42, "oxygens_on_one_Si": 12, "O_O_bonds": 0}, "structure_from_the_learned_potentials": {"cell_angstrom": [10.5, 10.5, 29.0], "elements": "O O Si O O Si O O O O Si Si O Si O O Si Si Si O Si O O O Si Si O O O O Si Si O O O O Si O O O O O Si O Si Si O Si O O O O Si O O O O O O O O Si O Si Si Si O O Si O O O O O Hf O O O O O O Hf Hf Hf Hf O Hf Hf O O O O O O O Hf O Hf O O O O O O Hf O Hf Hf O O Hf O Hf O O O O O Hf Hf Hf O O Hf O O O Hf O O O Hf Hf O O Hf O O O O Hf Hf O O Yb O O O O O Ba Ba O O Ba Ba O Ba Ba Yb O", "tags": "10011100110111100111001010010100011010000001010000110001011001111111010121122121211112211111222221211221122211222122111111112222111221221211222211111111111111111", "positions_angstrom": [[9.96, 5.307, 10.677], [4.109, 6.675, 7.256], [1.584, 4.051, 7.779], [1.539, 7.786, 13.338], [7.386, 5.498, 10.898], [0.925, 4.63, 10.77], [2.352, 7.379, 5.502], [8.678, 5.124, 7.396], [2.264, 10.392, 9.57], [8.209, 3.671, 9.315], [1.629, 8.667, 6.223], [8.743, 5.078, 11.768], [3.79, 6.894, 12.226], [1.404, 8.997, 9.445], [6.74, 1.428, 11.687], [1.655, 8.47, 7.849], [7.398, 9.168, 8.312], [2.194, 8.544, 14.722], [9.083, 10.182, 10.694], [1.717, 5.535, 11.856], [3.836, 0.393, 6.081], [2.869, 3.189, 7.311], [3.639, 7.819, 14.928], [0.127, 3.354, 7.615], [5.241, 7.571, 15.408], [7.943, 5.652, 6.032], [7.91, 9.407, 5.212], [10.391, 9.395, 10.057], [6.96, 10.434, 7.392], [6.323, 7.212, 14.281], [5.672, 6.67, 7.676], [6.789, 10.482, 5.771], [5.194, 10.15, 5.531], [4.679, 9.427, 9.827], [8.38, 9.908, 12.194], [5.534, 3.272, 6.437], [2.259, 7.111, 11.966], [0.074, 8.82, 5.735], [6.182, 8.06, 8.371], [6.534, 6.389, 6.344], [7.602, 4.289, 5.16], [2.514, 9.981, 5.829], [3.943, 3.288, 6.081], [4.297, 1.454, 10.242], [9.007, 8.393, 5.938], [7.069, 0.325, 12.872], [3.984, 0.674, 7.686], [2.973, 6.073, 6.25], [8.116, 2.613, 7.062], [3.692, 1.853, 5.327], [0.75, 3.113, 11.36], [1.696, 4.447, 9.367], [9.042, 3.619, 7.91], [3.614, 4.779, 5.427], [7.008, 1.477, 5.127], [4.537, 2.638, 12.552], [8.846, 6.849, 5.385], [3.974, 4.092, 18.103], [8.766, 3.462, 12.147], [8.65, 8.45, 7.536], [5.913, 5.393, 8.644], [3.922, 0.16, 9.26], [9.501, 1.252, 10.716], [9.894, 2.314, 11.915], [5.374, 2.226, 11.249], [6.836, 4.517, 9.703], [8.797, 5.878, 13.115], [5.807, 3.486, 10.337], [7.038, 2.917, 5.896], [7.841, 9.68, 9.76], [1.665, 5.462, 7.001], [5.727, 9.999, 13.09], [0.488, 5.945, 23.867], [9.127, 4.056, 18.182], [2.62, 4.16, 19.596], [8.129, 7.686, 21.858], [5.408, 0.691, 22.053], [1.256, 0.944, 17.312], [8.173, 2.434, 23.813], [3.999, 9.498, 20.234], [0.483, 2.445, 23.872], [8.22, 7.867, 19.743], [2.681, 7.772, 19.756], [10.306, 5.771, 18.149], [5.075, 5.98, 18.283], [0.481, 9.447, 23.873], [6.881, 4.185, 23.44], [0.264, 9.556, 17.532], [9.366, 9.489, 20.306], [9.566, 10.104, 15.907], [1.867, 7.892, 10.564], [6.817, 2.255, 19.787], [8.129, 4.183, 21.855], [8.173, 9.431, 23.819], [5.408, 4.19, 22.05], [1.631, 7.696, 23.444], [0.158, 0.693, 22.056], [2.868, 0.7, 19.63], [2.878, 7.702, 21.857], [9.361, 2.419, 20.163], [6.611, 7.249, 18.659], [8.129, 0.682, 21.86], [5.408, 7.694, 22.052], [1.562, 2.285, 19.705], [5.43, 2.558, 18.341], [0.156, 7.695, 22.057], [4.293, 2.441, 22.339], [6.879, 7.686, 23.443], [6.412, 2.497, 16.568], [5.134, 6.131, 16.276], [1.629, 0.695, 23.447], [8.178, 5.93, 23.813], [9.544, 2.44, 22.342], [4.041, 2.482, 20.173], [5.732, 2.439, 23.867], [2.924, 9.447, 23.818], [9.424, 0.618, 18.253], [4.236, 0.821, 18.135], [7.987, 3.989, 19.8], [8.134, 0.993, 16.318], [0.051, 2.414, 18.285], [6.429, 4.496, 18.679], [1.162, 4.159, 18.078], [8.024, 0.54, 19.735], [2.879, 4.193, 21.854], [2.929, 5.946, 23.808], [2.926, 2.448, 23.816], [9.546, 5.939, 22.341], [3.994, 5.879, 20.157], [6.976, 0.35, 17.878], [3.897, 7.686, 18.233], [9.542, 9.442, 22.345], [6.878, 0.686, 23.444], [6.873, 9.416, 19.998], [5.735, 5.939, 23.864], [4.296, 5.942, 22.336], [9.029, 5.906, 20.058], [0.158, 4.19, 22.056], [9.596, 2.371, 16.233], [1.652, 9.453, 19.13], [1.634, 4.193, 23.442], [4.292, 9.443, 22.343], [5.731, 9.438, 23.871], [2.879, 0.7, 21.861], [5.453, 9.309, 18.387], [7.5, 0.906, 14.347], [5.61, 8.902, 16.266], [9.763, 5.98, 16.319], [9.682, 7.898, 18.253], [2.468, 2.485, 14.59], [5.899, 7.933, 11.562], [2.449, 1.052, 12.169], [1.466, 6.21, 19.436], [2.259, 10.135, 14.394], [9.098, 7.874, 14.584], [4.616, 0.77, 15.153], [10.396, 1.511, 13.189], [3.596, 4.64, 13.97], [7.92, 4.54, 15.524], [0.848, 1.358, 15.145], [1.225, 8.44, 16.046]]}, "structure_after_r2SCAN": {"cell_angstrom": [10.5, 10.5, 29.0], "elements": "O O Si O O Si O O O O Si Si O Si O O Si Si Si O Si O O O Si Si O O O O Si Si O O O O Si O O O O O Si O Si Si O Si O O O O Si O O O O O O O O Si O Si Si Si O O Si O O O O O Hf O O O O O O Hf Hf Hf Hf O Hf Hf O O O O O O O Hf O Hf O O O O O O Hf O Hf Hf O O Hf O Hf O O O O O Hf Hf Hf O O Hf O O O Hf O O O Hf Hf O O Hf O O O O Hf Hf O O Yb O O O O O Ba Ba O O Ba Ba O Ba Ba Yb O", "tags": "10011100110111100111001010010100011010000001010000110001011001111111010121122121211112211111222221211221122211222122111111112222111221221211222211111111111111111", "positions_angstrom": [[9.978, 5.276, 10.481], [4.109, 6.675, 7.256], [1.584, 4.051, 7.779], [1.582, 7.816, 13.215], [7.405, 5.49, 10.844], [0.947, 4.64, 10.698], [2.352, 7.379, 5.502], [8.678, 5.124, 7.396], [2.265, 10.414, 9.542], [8.186, 3.642, 9.296], [1.629, 8.667, 6.223], [8.807, 5.1, 11.627], [3.815, 6.78, 12.113], [1.44, 8.997, 9.424], [6.852, 1.396, 11.496], [1.655, 8.47, 7.849], [7.398, 9.168, 8.312], [2.267, 8.587, 14.558], [9.146, 10.189, 10.613], [1.666, 5.54, 11.817], [3.836, 0.393, 6.081], [2.869, 3.189, 7.311], [3.732, 7.895, 14.671], [0.127, 3.354, 7.615], [5.345, 7.616, 15.044], [7.943, 5.652, 6.032], [7.91, 9.407, 5.212], [10.423, 9.378, 9.996], [6.96, 10.434, 7.392], [6.415, 7.242, 13.91], [5.672, 6.67, 7.676], [6.789, 10.482, 5.771], [5.194, 10.15, 5.531], [4.622, 9.356, 9.76], [8.49, 9.891, 12.108], [5.534, 3.272, 6.437], [2.291, 7.08, 11.89], [0.074, 8.82, 5.735], [6.182, 8.06, 8.371], [6.534, 6.389, 6.344], [7.602, 4.289, 5.16], [2.514, 9.981, 5.829], [3.943, 3.288, 6.081], [4.369, 1.405, 10.197], [9.007, 8.393, 5.938], [7.142, 0.284, 12.678], [3.984, 0.674, 7.686], [2.973, 6.073, 6.25], [8.116, 2.613, 7.062], [3.692, 1.853, 5.327], [0.755, 3.12, 11.254], [1.782, 4.457, 9.341], [9.042, 3.619, 7.91], [3.614, 4.779, 5.427], [7.008, 1.477, 5.127], [4.683, 2.553, 12.537], [8.846, 6.849, 5.385], [4.015, 4.215, 17.631], [8.807, 3.491, 12.073], [8.65, 8.45, 7.536], [5.913, 5.393, 8.644], [3.922, 0.136, 9.236], [9.529, 1.268, 10.597], [9.913, 2.319, 11.81], [5.45, 2.182, 11.183], [6.825, 4.5, 9.68], [8.96, 5.944, 12.929], [5.781, 3.489, 10.303], [7.038, 2.917, 5.896], [7.866, 9.696, 9.732], [1.665, 5.462, 7.001], [5.805, 9.957, 12.862], [0.539, 6.034, 23.377], [9.194, 4.161, 17.751], [2.684, 4.264, 19.152], [8.179, 7.775, 21.368], [5.459, 0.78, 21.563], [1.431, 0.989, 17.178], [8.224, 2.523, 23.322], [4.044, 9.6, 19.743], [0.534, 2.534, 23.382], [8.258, 7.929, 19.295], [2.768, 7.844, 19.302], [10.388, 5.843, 17.714], [5.139, 6.069, 17.86], [0.532, 9.536, 23.383], [6.931, 4.274, 22.95], [0.274, 9.602, 17.306], [9.44, 9.558, 19.792], [9.743, 10.201, 15.597], [1.905, 7.869, 10.498], [6.906, 2.319, 19.286], [8.179, 4.272, 21.364], [8.223, 9.52, 23.328], [5.458, 4.279, 21.56], [1.681, 7.785, 22.954], [0.209, 0.782, 21.566], [2.863, 0.788, 19.079], [2.929, 7.791, 21.367], [9.421, 2.53, 19.726], [6.67, 7.322, 18.233], [8.179, 0.771, 21.37], [5.458, 7.783, 21.562], [1.641, 2.433, 19.35], [5.451, 2.703, 17.95], [0.206, 7.784, 21.567], [4.343, 2.53, 21.849], [6.93, 7.775, 22.952], [6.544, 2.54, 16.253], [5.23, 6.154, 15.868], [1.679, 0.784, 22.957], [8.228, 6.019, 23.323], [9.594, 2.529, 21.851], [4.111, 2.59, 19.686], [5.782, 2.528, 23.377], [2.975, 9.536, 23.327], [9.499, 0.752, 17.872], [4.344, 0.909, 17.696], [8.044, 4.076, 19.341], [8.268, 1.066, 16.006], [0.128, 2.53, 17.957], [6.451, 4.588, 18.312], [1.236, 4.236, 17.653], [8.059, 0.596, 19.293], [2.93, 4.282, 21.364], [2.98, 6.034, 23.318], [2.977, 2.538, 23.325], [9.596, 6.028, 21.85], [4.059, 5.971, 19.702], [7.116, 0.271, 17.436], [3.979, 7.76, 17.777], [9.592, 9.531, 21.854], [6.928, 0.774, 22.954], [6.927, 9.48, 19.614], [5.786, 6.028, 23.374], [4.347, 6.031, 21.845], [9.087, 5.989, 19.612], [0.208, 4.279, 21.566], [9.76, 2.436, 15.921], [1.683, 9.487, 18.807], [1.684, 4.282, 22.952], [4.342, 9.532, 21.852], [5.781, 9.528, 23.38], [2.929, 0.788, 21.37], [5.519, 9.372, 17.994], [7.564, 0.925, 14.113], [5.768, 8.92, 15.899], [9.922, 6.018, 15.883], [9.692, 7.927, 17.797], [2.534, 2.5, 14.401], [5.904, 7.852, 11.392], [2.488, 1.147, 12.052], [1.546, 6.296, 18.978], [2.323, 10.171, 14.21], [9.112, 7.988, 14.348], [4.741, 0.809, 14.888], [10.432, 1.499, 13.061], [3.643, 4.665, 13.966], [8.083, 4.526, 15.095], [0.954, 1.342, 14.97], [1.348, 8.491, 15.912]]}, "run_times": ["melt and quench of 2 cells with the learned potential PET-MAD, 64 runs (161 atoms): 2,278 to 5,481 s each on 4 vCPUs (AMD EPYC, Intel Xeon).", "r²SCAN relaxation in VASP, 127 runs (161 atoms): 1,347 to 9,140 s each on 16 vCPUs (AMD EPYC, Intel Xeon).", "HSE06 single point in VASP, 4 runs (161 atoms): 1,898 to 2,344 s each on 16 vCPUs (AMD EPYC)."]}